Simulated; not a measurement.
{"formula": "Sc4IrAu3", "space_group": "P4/mmm", "property": "orbital make-up of the electronic states", "method": {"name": "r²SCAN, with Löwdin's projections of the states", "program": "our DFT code", "known_error": "In our tests on 61 crystals, our DFT code and VASP agreed within 0.05 eV on a centre and 1 point on a share nine times in ten, but another choice of orbitals often changes a share by 10 to 60% of itself, and typically moves a centre by 0.1 eV, or by 0.3 for an early metal's d and 0.7 for a metal's p."}, "notes": ["Our DFT code projects the states on free atoms' orbitals, made orthogonal by Löwdin's method, and our own script averages over energy, so counts and shares are approximate.", "A shell's centre is the mean energy of the middle 80% of its filled states, over all its element's atoms, and its marks are the means around their 10% and 90% points. Its count includes its share of the bonds, so a formally empty shell has one too.", "Energies are from the Fermi level, and states are counted down to −12 eV, or −17 for Sc 3d. A shell may have gaps between its marks, so its centre is a mean and needn't be a level. Weight in a distant band can pull a mark far out, and the centre too.", "Densities of states are of both spins, and are converged to about 5%, except beside narrow peaks and in dips. Those at the Fermi level are averaged over about 0.1 eV, so beside a steep edge they take in its tail.", "The rest of the states lies in shells that aren't named, such as most elements' outer s, or in no orbital, as between the atoms. Most metals' empty p shells aren't projected on, so their neighbours' counts and shares take in part of that weight.", "The d shell of Sc is wide enough to take in part of the neighbours' states, so its weight in the filled states and at the Fermi level can be too high.", "These states are calculated without spin–orbit coupling, which would split Au 5d and Ir 5d."], "values": {"filled_shells": {"Sc 3d": {"electrons_per_atom": 1.8, "centre_eV": -2.68, "lower_mark_eV": -5.7, "upper_mark_eV": -0.3}, "Ir 5d": {"electrons_per_atom": 8.2, "centre_eV": -3.13, "lower_mark_eV": -4.5, "upper_mark_eV": -1.9}, "Au 5d": {"electrons_per_atom": 9.6, "centre_eV": -5.23, "lower_mark_eV": -6.0, "upper_mark_eV": -4.0}}, "states_at_the_fermi_level_per_eV_per_atom": 0.64, "mean_states_per_eV_per_atom_in_ranges_from_the_fermi_level": {"−1.5 to 0 eV": 0.47, "−0.3 to 0 eV": 0.61, "0 to 0.3 eV": 0.7, "0 to 1.5 eV": 1.03}, "shares_at_the_fermi_level_percent": {"Sc 3d": 53, "Ir 5d": 13, "Au 5d": 6, "the rest": 27}, "states_at_the_fermi_level_per_eV_per_atom_of_its_element": {"Sc 3d": 0.68, "Ir 5d": 0.67, "Au 5d": 0.11}}, "structure": {"cell": {"a": 3.302, "c": 13.684}, "sites": [["Sc", "2g", 0, 0, 0.1151], ["Sc", "2g", 0, 0, 0.3717], ["Ir", "1c", 0.5, 0.5, 0], ["Au", "1d", 0.5, 0.5, 0.5], ["Au", "2h", 0.5, 0.5, 0.2453]], "relaxed_in": "r²SCAN", "starting_structure": "a calculated one from the Alexandria database"}, "ground_state": {"method": "r²SCAN", "program": "our DFT code", "energy_above_hull_meV_per_atom": 17, "magnetic_order": "none"}, "notes_on_the_results": {"notes": ["Within 1.5 eV of the Fermi level the density of states, per eV and atom and averaged over about 0.1 eV, is highest (1.53) at +1.45 eV. Within 1.5 eV of the Fermi level it is lowest (0.25) at the lower end of that range."]}, "run_times": {"this_property": ["Our DFT code, r²SCAN single point with density of states (8 atoms, 363 k-points, 2,000-point k-mesh for the density of states): 14 s on 16 vCPUs (AMD EPYC)."]}}